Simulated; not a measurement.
{"formula": "Sr3SnS4", "space_group": "Pmmm", "property": "effective masses", "method": {"name": "r²SCAN+rVV10 without spin–orbit coupling or phonons, as the bare bands' conductivity masses, averaged over each edge's carriers at 300 K", "program": "The DFT code and BoltzTraP2 26.3.1", "known_error": "In our tests against HSE06 with spin–orbit coupling, r²SCAN's mean masses were 8% off for the electrons of 12 semiconductors and 13% off for the holes of nine, which were mostly too light."}, "notes": ["A carrier's mass is the harmonic mean over directions.", "The distance to the next band is the least at one k-point, among the states within 0.1 eV of the edge.", "Spin–orbit coupling on its heavy atoms can change the masses markedly.", "Coordinates of k are in the reciprocal axes of the conventional cell.", "The remaining notes are on the crystal's structure and ground state.", "The gap in r²SCAN+rVV10 is typically 20 to 30% too narrow, by our tests."], "caution": "The crystal's structure or ground state is in some doubt; see the notes after the results.", "values": {"electron_mass_mₑ": 0.23, "electron_masses_by_direction_mₑ": {"along b": 0.078, "along a": 2.6, "along c": 30}, "electron_density_of_states_mass_mₑ": 1.3, "effective_density_of_conduction_states_at_300_K_per_cm3": 3.7e+19, "conduction_bottom_at": "zone-boundary point k = (0.5, 0.5, 0)", "distance_to_the_next_conduction_band_eV": 0.78, "hole_mass_mₑ": 0.36, "hole_masses_by_direction_mₑ": {"along b": 0.16, "along c": 0.83, "along a": 1.4}, "hole_density_of_states_mass_mₑ": 0.51, "effective_density_of_valence_states_at_300_K_per_cm3": 9.2e+18, "valence_top_at": "zone-boundary point k = (0, 0.5, 0.5)", "distance_to_the_next_valence_band_eV": 1.66}, "structure": {"cell": {"a": 4.224, "b": 5.961, "c": 8.456}, "sites": [["Sr", "1a", 0, 0, 0], ["Sr", "2t", 0.5, 0.5, 0.2527], ["Sn", "1c", 0, 0, 0.5], ["S", "1e", 0, 0.5, 0], ["S", "1g", 0, 0.5, 0.5], ["S", "2s", 0.5, 0, 0.253]], "relaxed_in": "r²SCAN+rVV10", "starting_structure": "a calculated one, made by putting other elements into a structure from the Materials Project or the Crystallography Open Database and relaxing it with the learned potential PET-OMat"}, "ground_state": {"method": "r²SCAN+rVV10", "program": "dft", "energy_above_hull_meV_per_atom": 40, "magnetic_order": "none"}, "notes_on_the_results": {"notes": ["The remaining notes are on the crystal's structure and ground state.", "Another structure of this formula, one from OQMD in space group Pmm2, lies 12 meV per atom below the crystal."]}, "run_times": {"this_property": ["r²SCAN+rVV10 single point with band energies (8 atoms, 48 k-points, bands at 60 k-points): 15 s on 4 vCPUs (AMD EPYC).", "r²SCAN+rVV10 single point with band energies, 5 runs (8 atoms, 48 k-points): from 7 s (bands at 247 k-points) to 10 s (bands at 320 k-points) on 16 vCPUs (AMD EPYC), summing to 42 s.", "BoltzTraP2, band interpolation and Boltzmann transport (8 atoms, 3 bands, 711 irreducible k-points): 21 s on 4 vCPUs (Intel Xeon).", "Together these used 14 vCPU-minutes."]}}